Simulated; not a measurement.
{"formula": "PtS", "space_group": "P4_2/mmc", "property": "point defect", "of": {"defect": "S vacancy"}, "method": {"name": "HSE06 supercell at one k-point, with the atoms held where r²SCAN left them after a search in PBEsol, and corrected for its size", "program": "VASP 6.6.1, with our DFT code for the band gap and the permittivities, and pydefect 0.10.1 for the correction", "known_error": "Seven anion vacancies' levels were 0.5 eV from measured ones on average."}, "notes": ["Charges from +2 to 0 were calculated, in a supercell of 48 atoms whose images lie 9.9 Å apart. There, at one k-point, VASP relaxed six defect structures with PBEsol, and then, with r²SCAN, the best at each charge that the defect held. A relaxation stops, often at its first step in the second functional, once it is predicted to gain under 4 meV more in the first or 8 meV in the second, and that gain is counted. One that runs out of steps may have up to 50 meV left. The size correction (after Kumagai and Oba) uses a static permittivity of 12.3 to 16.5 by axis."], "caution": "Some of these results are doubtful; see the notes after them.", "structure": {"cell": {"a": 3.495, "c": 6.112}, "sites": [["Pt", "2c", 0, 0.5, 0], ["S", "2e", 0, 0, 0.25]], "relaxed_in": "r²SCAN", "starting_structure": "a measured one from the Crystallography Open Database"}, "values": {"host_band_gap_eV": 1.66, "stable_charges": [0], "further_charges_may_be_stable": true, "transition_levels": []}, "ground_state": {"method": "r²SCAN", "program": "our DFT code", "energy_above_hull_meV_per_atom": 0, "magnetic_order": "none"}, "notes_on_the_results": {"notes": ["VASP then ran HSE06 on one of the defect's structures and on the perfect cell, with the atoms held. Those are the states that were stable in r²SCAN or might become so, and the hybrid hasn't tested any other charge. The valence-band top is the perfect cell's highest level, moved by r²SCAN's step from its k-point to the true top, and the gap of 1.7 eV is HSE06's by our DFT code. These values leave out spin–orbit coupling, which narrows the ground state's gap by 0.09 eV.", "The defect is neutral at every Fermi level, with no level found in the gap. No positive state was found to be stable in the gap. No negative state was found to be stable in the gap.", "Counting from the valence-band top, the study from r²SCAN's energies, in the same gap, has no level in the gap.", "At a charge of 0, its 4 nearest Pt (at first 2.32 Å away) move about 0.1 Å inwards.", "No run was made at a negative charge, since the search stops where PBEsol shows no level of the defect's own for more electrons, so such a state isn't ruled out.", "The remaining notes are on the crystal's structure and ground state.", "Learned potentials relaxed some other structures of this formula and put them higher, and DFT didn't calculate them, so one may still be lower.", "At its size, the gap in r²SCAN is typically 20 to 40% too narrow, by our tests, and can be under half the real one."]}, "run_times": {"this_property": ["Our DFT code, r²SCAN single point (4 atoms, 128 k-points): 1 s on 4 vCPUs (AMD EPYC).", "Our DFT code, HSE06 single point with band energies (4 atoms, 216 k-points, bands at 2 k-points): 30 s on 16 vCPUs (AMD EPYC).", "Our DFT code, r²SCAN single point with band energies (4 atoms, 405 k-points, bands at 4 k-points): 3 s on 4 vCPUs (AMD EPYC).", "Our DFT code, r²SCAN DFPT Γ-point phonons, permittivity and Born charges with their ground state (4 atoms, 486 k-points, 800-point k-mesh for the field's response in a reduced basis): 63 s on 16 vCPUs (AMD EPYC).", "pydefect, finite-size charge corrections, 3 runs: 2 s each on 4 vCPUs, summing to 6 s.", "Its runs, timed or not, include those on the perfect crystal, and the semilocal search for the defect's structures."]}}